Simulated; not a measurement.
{"material": "amorphous SiO₂/largely crystalline HfO₂ with an oxide layer of 75% In and 25% Ge", "family": "dipole layers between amorphous silica and largely crystalline hafnia", "design": {"dopant": "Ge", "codopant": "In", "share": 75}, "added_cations_1e14_per_cm2": {"Ge": 1.81, "In": 5.44}, "method": "Learned potentials made this structure. NEP89 quenched the two films, and PET-MAD relaxed them, and then, with every mass set to 25 u, melted the middle of the stack at 5000 K, held it at 3200 K for 4.5 ps, cooled it to 1400 K in 9 ps and then to 100 K, and relaxed it. r²SCAN at 500 eV (PAW, Γ point, dipole correction) then relaxed it for up to 12 steps, towards 0.12 eV/Å. Atoms tagged 0 stayed where the potentials put them, and those tagged 2 moved as one body. The undoped stacks' and crystalline oxides' values were calculated beforehand in the DFT code, with the same PAW files. A threshold shift is the vacuum step of a blank, which is the same stack with a layer of HfO₂, less this stack's.", "check_against_measurements": "This method missed its check: for six elements, differences between mean shifts were 0.32 V off, where 0.25 was allowed and predicting no change gives 0.44. That supports a large change's direction, and not its size. The other quantities are unchecked. No measured shift was compared for Ge. No measured shift was compared for In.", "limits": "There is no silicon channel, gate metal or fixed charge, and the layer was put at the interface by hand. The potentials have no explicit long-range electrostatics. PET-MAD's energies favour large dipoles more than r²SCAN's do, so it probably exaggerates differences between layers. The slab's free faces can set its gap. The melt's height is fixed by an assumed volume for each oxide, which the added thickness mostly repeats.", "note": "This is one small glass. Its step scatters from glass to glass by 0.6 to 1.2 V, depending on the layer, so only the mean of many is a prediction. A state's shares are as the DFT code divides it among the atoms, and another division would give other shares.", "zero_of_the_shifts": "The blank only adds HfO₂ to HfO₂, which should shift nothing, yet its vacuum step lies 0.26 ± 0.05 V from that of the stack with no layer, for an unknown cause. So the zero of these shifts is unsure by about that much, and those from the blank were mostly more negative than the measured ones. This layer's mean shift is negative from the blank and positive from the stack with no layer, so the calculation doesn't show which way it moves a threshold.", "threshold_shift_of_all_cells_V": {"mean": -0.143, "standard_error": 0.076, "cells": 127, "mean_from_the_stack_with_no_layer": 0.118}, "r2SCAN": {"vacuum_step_hafnia_less_silica_eV": -1.171, "slab_gap_eV": 3.221, "highest_filled_state_shares": {"O": 0.95, "Si": 0.03, "Hf": 0.0, "In": 0.01, "Ge": 0.0}, "lowest_empty_state_shares": {"O": 0.57, "Si": 0.04, "Hf": 0.05, "In": 0.33, "Ge": 0.01}, "threshold_shift_V": 0.255, "largest_force_left_eV_per_angstrom": 0.111, "dopants": {"Ge": {"effective_coordination_number": 3.98, "oxygen_bond_angstrom": 1.753, "share_of_its_oxygens_on_Si": 0.25, "share_of_its_oxygens_on_Hf": 0.5}, "In": {"effective_coordination_number": 4.64, "oxygen_bond_angstrom": 2.123, "share_of_its_oxygens_on_Si": 0.52, "share_of_its_oxygens_on_Hf": 0.56}}, "Si_O_Si_bridges": 39, "oxygens_on_one_Si": 18, "O_O_bonds": 0}, "structure_from_the_learned_potentials": {"cell_angstrom": [10.5, 10.5, 30.0], "elements": "O O O O O O O O O O Si O O Si O Si O Si Si Si O O Si O Si Si O O O O O O O O O Si Si Si Si O O O O Si Si Si Si O O O O O O Si O Si Si Si O Si Si O O O Si O O O O O O O O O Hf O O Hf O O O O Hf Hf O Hf Hf O O O O O O O Hf Hf Hf O O O Hf O O O O Hf O O O O O Hf Hf O O O O Hf O O O Hf Hf O O Hf Hf O O O Hf O Hf O O Hf Hf O Hf O Hf O O O O In In Ge O In O Ge O O O In O O O O In O O O In", "tags": "111111010110011001101100110001111110100000001100101011010100010101000000212212122222111121121111122112211112221212222211212122112222211111212211111111111111111111111", "positions_angstrom": [[3.959, 6.222, 13.533], [6.562, 5.868, 12.926], [8.508, 9.932, 10.637], [0.451, 10.284, 11.298], [1.258, 4.893, 11.416], [2.536, 3.172, 14.266], [4.453, 9.65, 7.219], [1.254, 0.39, 18.605], [8.537, 1.467, 6.77], [9.371, 3.862, 13.422], [5.072, 5.49, 12.533], [7.376, 3.233, 5.457], [0.946, 4.693, 7.459], [3.642, 2.842, 13.039], [6.16, 0.352, 11.225], [6.876, 3.673, 9.38], [5.668, 2.308, 6.982], [7.767, 0.272, 11.782], [1.529, 3.293, 10.986], [7.638, 4.477, 6.498], [7.304, 4.89, 10.354], [7.001, 2.121, 9.786], [7.037, 1.801, 6.242], [3.736, 7.984, 9.278], [1.075, 1.955, 18.27], [9.991, 10.127, 10.011], [4.227, 7.091, 6.871], [0.634, 2.072, 7.05], [2.06, 8.692, 7.352], [9.384, 6.229, 11.484], [4.84, 3.901, 12.824], [4.522, 5.923, 11.059], [8.408, 1.712, 12.117], [9.401, 3.701, 10.675], [1.26, 7.555, 11.542], [10.15, 5.696, 7.483], [0.481, 6.244, 11.998], [1.544, 3.213, 7.788], [5.978, 0.838, 9.629], [6.539, 0.26, 5.865], [0.088, 8.867, 9.184], [5.784, 6.479, 8.848], [7.687, 3.846, 7.996], [4.573, 2.698, 8.108], [7.183, 9.226, 14.439], [4.948, 7.166, 10.076], [0.469, 8.68, 7.602], [9.09, 5.178, 6.357], [5.745, 8.198, 10.992], [5.279, 3.87, 9.023], [5.593, 9.231, 14.248], [10.352, 9.984, 6.827], [2.957, 2.803, 11.569], [9.484, 2.905, 12.109], [9.738, 0.863, 8.957], [3.783, 6.013, 15.113], [5.798, 6.813, 7.24], [8.893, 5.199, 10.336], [4.536, 1.378, 9.064], [9.944, 0.983, 7.357], [3.575, 8.362, 7.689], [0.159, 6.164, 13.599], [6.461, 5.6, 6.411], [1.718, 9.185, 13.788], [6.073, 9.755, 7.082], [7.802, 9.959, 13.147], [9.519, 5.755, 8.976], [6.605, 8.215, 6.93], [3.15, 3.108, 7.447], [6.627, 10.364, 8.498], [1.504, 2.949, 9.376], [10.481, 7.232, 7.085], [4.649, 1.357, 22.726], [10.293, 7.914, 16.3], [1.147, 8.078, 24.115], [1.144, 9.332, 22.532], [8.09, 2.475, 16.181], [6.396, 5.493, 23.015], [4.447, 5.011, 18.482], [1.149, 6.606, 22.727], [6.395, 4.118, 24.485], [8.143, 9.334, 22.532], [9.896, 5.495, 23.015], [4.648, 2.826, 24.117], [7.641, 9.908, 15.865], [1.175, 4.517, 20.408], [8.797, 4.025, 17.066], [9.874, 5.383, 20.791], [8.146, 6.609, 22.725], [7.643, 7.944, 20.13], [4.12, 8.029, 19.255], [1.15, 4.08, 22.535], [7.931, 7.795, 14.696], [6.35, 10.441, 20.866], [4.237, 8.662, 17.34], [1.086, 9.818, 20.272], [3.636, 1.606, 15.701], [2.898, 1.678, 24.543], [2.896, 4.119, 24.493], [2.939, 10.417, 20.873], [8.127, 6.055, 19.954], [9.892, 1.68, 24.542], [2.898, 6.93, 24.543], [6.356, 5.431, 20.863], [5.145, 2.005, 16.884], [8.291, 7.961, 16.819], [9.158, 6.613, 18.23], [6.396, 9.37, 24.49], [8.147, 1.362, 22.716], [4.647, 6.608, 22.724], [2.201, 2.472, 17.108], [9.894, 0.244, 23.016], [4.817, 4.329, 20.318], [6.395, 6.927, 24.542], [9.896, 6.93, 24.541], [4.653, 9.333, 22.53], [4.644, 4.081, 22.534], [2.896, 0.244, 23.015], [4.899, 10.357, 18.553], [7.435, 4.703, 18.528], [1.146, 1.356, 22.732], [4.622, 9.48, 20.418], [4.648, 8.078, 24.115], [9.819, 0.048, 20.828], [2.897, 9.371, 24.484], [8.146, 2.828, 24.111], [8.854, 0.792, 16.9], [7.418, 1.006, 18.613], [8.147, 4.086, 22.529], [6.401, 1.677, 24.54], [8.146, 8.078, 24.116], [9.895, 4.121, 24.486], [6.399, 0.241, 23.014], [2.988, 5.127, 20.898], [1.431, 5.352, 18.578], [0.674, 7.112, 17.944], [8.086, 9.844, 20.021], [7.838, 5.503, 15.951], [1.146, 2.829, 24.119], [5.163, 2.49, 19.719], [2.897, 5.491, 23.02], [9.892, 9.371, 24.487], [0.709, 8.043, 19.674], [6.361, 7.695, 17.442], [0.011, 4.52, 16.325], [4.837, 9.376, 12.395], [5.986, 5.634, 17.094], [1.626, 9.222, 12.081], [10.007, 2.332, 17.998], [2.832, 4.495, 17.271], [0.034, 0.472, 16.002], [5.73, 1.438, 18.446], [8.848, 9.482, 18.142], [4.382, 7.237, 15.948], [2.249, 5.719, 15.61], [0.841, 4.403, 14.498], [3.352, 10.263, 16.15], [3.134, 9.809, 11.493], [4.238, 1.506, 13.762], [0.528, 2.426, 11.962], [1.258, 9.375, 15.722], [4.561, 4.701, 15.788], [2.246, 8.227, 17.288], [1.498, 2.78, 19.623], [8.347, 5.833, 13.872]]}, "structure_after_r2SCAN": {"cell_angstrom": [10.5, 10.5, 30.0], "elements": "O O O O O O O O O O Si O O Si O Si O Si Si Si O O Si O Si Si O O O O O O O O O Si Si Si Si O O O O Si Si Si Si O O O O O O Si O Si Si Si O Si Si O O O Si O O O O O O O O O Hf O O Hf O O O O Hf Hf O Hf Hf O O O O O O O Hf Hf Hf O O O Hf O O O O Hf O O O O O Hf Hf O O O O Hf O O O Hf Hf O O Hf Hf O O O Hf O Hf O O Hf Hf O Hf O Hf O O O O In In Ge O In O Ge O O O In O O O O In O O O In", "tags": "111111010110011001101100110001111110100000001100101011010100010101000000212212122222111121121111122112211112221212222211212122112222211111212211111111111111111111111", "positions_angstrom": [[3.844, 5.858, 13.437], [6.485, 5.798, 12.899], [8.494, 9.864, 10.59], [0.426, 10.272, 11.298], [1.356, 4.869, 11.293], [2.687, 2.98, 14.123], [4.453, 9.65, 7.219], [1.404, 0.053, 18.33], [8.537, 1.467, 6.77], [9.38, 3.81, 13.363], [5.051, 5.33, 12.417], [7.376, 3.233, 5.457], [0.946, 4.693, 7.459], [3.757, 2.665, 12.869], [6.168, 0.33, 11.207], [6.876, 3.673, 9.38], [5.668, 2.308, 6.982], [7.767, 0.206, 11.741], [1.578, 3.263, 10.956], [7.638, 4.477, 6.498], [7.34, 4.867, 10.369], [7.002, 2.12, 9.786], [7.037, 1.801, 6.242], [3.736, 7.984, 9.278], [1.255, 1.633, 18.065], [9.976, 10.118, 9.997], [4.227, 7.091, 6.871], [0.634, 2.072, 7.05], [2.06, 8.692, 7.352], [9.454, 6.132, 11.528], [4.97, 3.702, 12.618], [4.496, 5.845, 10.98], [8.477, 1.62, 12.068], [9.433, 3.642, 10.632], [1.266, 7.545, 11.435], [10.15, 5.696, 7.483], [0.607, 6.189, 11.948], [1.544, 3.213, 7.788], [5.978, 0.838, 9.629], [6.539, 0.26, 5.865], [0.088, 8.867, 9.184], [5.784, 6.479, 8.848], [7.687, 3.846, 7.996], [4.573, 2.698, 8.108], [7.224, 9.054, 14.343], [4.93, 7.155, 10.085], [0.469, 8.68, 7.602], [9.09, 5.178, 6.357], [5.645, 8.162, 11.095], [5.279, 3.87, 9.023], [5.622, 9.069, 14.232], [10.352, 9.984, 6.827], [3.003, 2.694, 11.447], [9.514, 2.842, 12.064], [9.738, 0.863, 8.957], [3.884, 5.673, 15.022], [5.798, 6.813, 7.24], [8.934, 5.154, 10.332], [4.536, 1.378, 9.064], [9.944, 0.983, 7.357], [3.575, 8.362, 7.689], [0.431, 6.036, 13.539], [6.461, 5.6, 6.411], [2.087, 9.154, 13.591], [6.073, 9.755, 7.082], [7.797, 9.878, 13.09], [9.519, 5.755, 8.976], [6.605, 8.215, 6.93], [3.15, 3.108, 7.447], [6.627, 10.364, 8.498], [1.504, 2.949, 9.376], [10.481, 7.232, 7.085], [4.889, 0.999, 22.463], [10.444, 7.682, 15.99], [1.387, 7.72, 23.852], [1.384, 8.974, 22.269], [8.253, 2.261, 15.965], [6.636, 5.136, 22.752], [4.738, 4.755, 18.298], [1.389, 6.249, 22.464], [6.635, 3.761, 24.222], [8.383, 8.976, 22.269], [10.136, 5.137, 22.752], [4.889, 2.468, 23.854], [7.746, 9.718, 15.747], [1.396, 4.176, 20.173], [8.942, 3.816, 16.859], [10.105, 5.062, 20.536], [8.386, 6.252, 22.462], [7.877, 7.673, 19.853], [4.276, 7.75, 18.929], [1.39, 3.723, 22.272], [8.018, 7.635, 14.529], [6.56, 10.132, 20.618], [4.436, 8.413, 17.042], [1.318, 9.366, 19.941], [3.823, 1.388, 15.507], [3.138, 1.321, 24.28], [3.136, 3.762, 24.23], [3.15, 10.021, 20.589], [8.378, 5.787, 19.716], [10.132, 1.322, 24.279], [3.138, 6.572, 24.28], [6.608, 5.137, 20.624], [5.326, 1.757, 16.693], [8.497, 7.774, 16.663], [9.384, 6.336, 17.963], [6.636, 9.012, 24.228], [8.387, 1.004, 22.454], [4.887, 6.251, 22.461], [2.367, 2.153, 16.894], [10.134, -0.114, 22.753], [5.067, 4.024, 20.116], [6.635, 6.57, 24.279], [10.136, 6.572, 24.278], [4.893, 8.975, 22.267], [4.884, 3.724, 22.271], [3.136, -0.114, 22.752], [5.134, 10.057, 18.307], [7.644, 4.44, 18.321], [1.386, 0.999, 22.469], [4.849, 9.129, 20.147], [4.888, 7.72, 23.852], [10.09, -0.35, 20.571], [3.137, 9.013, 24.221], [8.387, 2.47, 23.848], [9.023, 0.587, 16.676], [7.63, 0.783, 18.423], [8.387, 3.728, 22.266], [6.641, 1.319, 24.277], [8.386, 7.721, 23.853], [10.135, 3.764, 24.224], [6.639, -0.116, 22.752], [3.223, 4.78, 20.646], [1.682, 4.972, 18.373], [0.931, 6.63, 17.423], [8.315, 9.574, 19.801], [7.937, 5.24, 15.736], [1.387, 2.472, 23.856], [5.317, 2.184, 19.492], [3.138, 5.134, 22.757], [10.132, 9.013, 24.224], [0.988, 7.656, 19.17], [6.567, 7.492, 17.242], [0.128, 4.526, 16.194], [4.728, 9.472, 12.436], [6.155, 5.437, 16.873], [1.7, 9.211, 11.907], [10.218, 2.098, 17.755], [3.139, 4.092, 17.198], [0.15, 0.248, 15.698], [5.932, 1.148, 18.234], [9.08, 9.279, 17.926], [4.664, 6.847, 15.774], [2.392, 5.469, 15.668], [0.995, 4.247, 14.386], [3.526, 10.072, 15.958], [3.158, 9.85, 11.25], [4.347, 1.268, 13.5], [0.585, 2.438, 11.977], [1.415, 9.18, 15.505], [4.67, 4.333, 15.615], [2.461, 7.928, 16.895], [1.709, 2.415, 19.426], [8.337, 5.692, 13.701]]}, "run_times": ["melt and quench of 2 cells with the learned potential PET-MAD, 64 runs (165 atoms): 2,403 to 6,592 s each on 4 vCPUs (AMD EPYC, Intel Xeon).", "r²SCAN relaxation, 128 runs (165 atoms): 144 to 1,420 s each on 16 vCPUs (AMD EPYC, Intel Xeon).", "HSE06 single point, 4 runs (165 atoms): 436 to 690 s each on 16 vCPUs (AMD EPYC, Intel Xeon)."]}